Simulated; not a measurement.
{"formula": "Y3CoBi", "space_group": "P2_1/m", "property": "electric field gradients and quadrupole couplings", "method": {"name": "r²SCAN+rVV10", "program": "dft", "known_error": "In our tests on 74 crystals, none a known magnet or with a U, 83 quadrupole couplings lay typically 10% from the measured ones, but small ones can be far off, and in four salts with nearly degenerate d orbitals Fe's Mössbauer splittings were mostly 1.6 to 3 times too large."}, "notes": ["The gradients are for atoms at rest. Vzz is the tensor's principal value of largest size. A coupling is the size of eQVzz/h, for the isotope's tabulated quadrupole moment Q (Stone, IAEA, INDC(NDS)-0833, 2021, and for Bi arXiv:2503.19488). A site's number counts its element's sites in the structure's order. The gradients are calculated with harder PAW data than usual, which can change the gradients at elements other than Bi by about a tenth.", "Spin–orbit coupling is left out, which can move the gradients at and beside Bi. In our tests it moved some heavy elements' by next to nothing, and Bi's in Bi₂Se₃ by over half.", "The gradients are those of the magnetic state, whose order, uneven filling of the orbitals or slight distortion can give a site a gradient or an asymmetry that the structure's symmetry forbids. Where it makes a site's atoms differ, the largest is given. An NQR line leaves out the hyperfine field of that order, which would split it.", "The remaining notes are on the crystal's structure and ground state.", "r²SCAN puts the magnetic metals Cr, Fe and Co too low in energy beside many of their compounds, so one that has been made can seem unstable, most of all where that element is among its competing phases.", "r²SCAN+rVV10 can give a metal moments that are too large, or that the real one lacks, and can choose the wrong order."], "caution": "Some of these results are doubtful; see the notes after them.", "values": {"sites": {"Y1": {"Vzz_1e21_V_per_m2": -6.06, "asymmetry": 0.95}, "Y2": {"Vzz_1e21_V_per_m2": -3.03, "asymmetry": 0.19}, "Y3": {"Vzz_1e21_V_per_m2": -2.96, "asymmetry": 0.11}, "Co": {"Vzz_1e21_V_per_m2": null}, "Bi": {"Vzz_1e21_V_per_m2": 12.1, "asymmetry": 0.58, "Vzz_axis": "towards a neighbouring Y", "isotope": "209Bi", "quadrupole_coupling_size_MHz": 123, "highest_NQR_line_MHz": 20.0}}}, "structure": {"cell": {"a": 8.201, "b": 4.227, "c": 8.342, "beta": 116.55}, "sites": [["Y", "2e", 0.0495, 0.25, 0.2182], ["Y", "2e", 0.3175, 0.25, 0.8961], ["Y", "2e", 0.6636, 0.25, 0.4214], ["Co", "2e", 0.0436, 0.25, 0.5534], ["Bi", "2e", 0.6676, 0.25, 0.8099]], "relaxed_in": "r²SCAN+rVV10", "starting_structure": "a calculated one from the Alexandria database"}, "ground_state": {"method": "r²SCAN+rVV10", "program": "dft", "energy_above_hull_meV_per_atom": 37, "magnetic_order": "ferromagnetic"}, "notes_on_the_results": {"notes": ["In 10²¹ V/m², Vzz comes out as −1.03 (asymmetry 0.55) at Co. That isn't given as a value, since it changes much with the k-points.", "At Bi, a coarser mesh of k-points changes the gradient by 11%.", "At Y1, Y2 and Y3, a coarser mesh of k-points may change the gradient by up to a quarter, or by 0.04 × 10²¹ V/m² where it is small.", "Where the asymmetry is near 1, Vzz's sign and axis say little."]}, "run_times": {"this_property": ["r²SCAN+rVV10 single point with electric field gradients, with its SCF unconverged (10 atoms, 1,600 k-points, spin-polarised, 800 eV cutoff): 3.4 h on 16 vCPUs (AMD EPYC).", "r²SCAN+rVV10 single point with electric field gradients, 2 runs (10 atoms, spin-polarised, 800 eV cutoff): 9.4 min (792 k-points) and 1.9 h (1,600 k-points) on 16 vCPUs (AMD EPYC).", "r²SCAN+rVV10 single point (10 atoms, 360 k-points, spin-polarised): 2.6 min on 16 vCPUs (AMD EPYC).", "Together these used 88 vCPU-hours."]}}